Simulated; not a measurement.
{"step": "CH3CH2CH2CH* → CH3CH2CH2C* + H*", "face": "Rh(111)", "about": "Part of a network of reactions for the thermal atomic layer deposition of Rh on itself. The slab was cut from the crystal at rev-vdW-DF2's lattice (a = 3.811 Å), and is 6.6 Å thick, with its lowest 50% of atoms held. In rev-vdW-DF2's tests of this slab with Cl, CO and an adatom, a finer k-mesh than the energies' moved an energy of adsorption by up to 0.01 eV (0.6%), a wider cell (where the site was the same) by 0.04 eV (2.1%), and more held layers by 0.06 eV (3.0%), where the percentages are of those energies' mean size. The clean slab has no moment in rev-vdW-DF2, but r²SCAN+rVV10 has a magnetic state that is 3 meV an atom lower, which isn't used.", "method": "Plane-wave PAW DFT in our DFT code. rev-vdW-DF2 made the structures and vibrations, from starts that learned potentials proposed, and r²SCAN+rVV10, optB88-vdW and RPBE are single points on those structures. optB88-vdW is close kin to rev-vdW-DF2, so their agreement shows little, and RPBE has no dispersion, so it binds large fragments too weakly. A star marks what is adsorbed. Each fragment is alone in its cell on a clean face, where a film that grows is crowded and rough. Energies are electronic, with no zero-point energy unless they say so. The slab is Rh64, with its lowest 32 atoms held, in a cell of 1.01 nm² by 25 Å, with a dipole correction. Its k-mesh is 2×2 shifted for structures and 3×3 shifted for energies, which are extrapolated from a Gaussian smearing of 0.2 eV. Each energy had a search for lower electronic states. rev-vdW-DF2's also tested for a magnet, and the other methods have spin only where it found one. Wavenumbers are with the slab held still, so by the reduced mass the stretch of a bond to one of its atoms is too low, by up to about half where that atom is much the lighter. Reactants and products are each at their lowest found, and apart, from runs that aren't among those timed here. Atoms count as bonded within 1.22 times the sum of their covalent radii plus 0.1 Å, and hollows of different stacking aren't told apart.", "search": "The learned potential PET-MAD began 18 scans and 40 guesses with the bonds half made, and refined the lowest, which it also tried at 24 other places. Another learned potential climbed from 32 copies of the lowest tops. DFT tried 4 of the lowest paths, and a lower one may exist. Moves between sites and conformers are taken to be faster than the step. One calculator jumped between all these structures, which is the likely cause of any warning on its trajectory's energy.", "known_errors": ["Against 15 barriers of small molecules on Ru, Rh, Ir and NiAl, derived from measurements (three are those of functionals that match molecular beams, one of them RPBE), the mean absolute error was 0.41 eV (46% of the mean size) in rev-vdW-DF2, 0.50 (55%) in r²SCAN+rVV10, 0.35 (39%) in optB88-vdW and 0.16 (18%) in RPBE. On average rev-vdW-DF2 put the 7 from the gas 0.56 eV (77%) too low, the 5 splittings on the surface 0.29 eV (31%) too low and the 3 recombinations 0.28 eV (22%) too high. In rev-vdW-DF2, 29 differences between them of over 0.2 eV (0.87 on average) were 58% off, and 86% had the right sign. So rev-vdW-DF2 missed our pass mark (0.2 eV and 25%, with differences under 50% off and 85% right in sign). RPBE met it. Trends between faces are barely tested. No measured case had a halogen, a precursor or a large ligand, or was on Mo or a silicide.", "A random 162 steps were searched again on PET-MAD alone, about three times as hard and from another seed. In rev-vdW-DF2 its top was over 0.1 eV lower (about 14% of a typical barrier) in 24, and that much higher in 11. Only 10 of the lower ones were converged saddles that lead to the products, and those were at most 0.5 eV lower.", "As a test of the program alone, VASP made r²SCAN+rVV10 single points on the same structures for 1099 steps of smaller fragments without spin. Its barriers differed from our DFT code's by a mean 0.004 eV (0.6% of their mean size), and by at most 0.03."], "outcome": "The top is a saddle that was converged on DFT's forces, with a negative curvature along its mode. DFT relaxations from its two sides gave the structures before and after it. Those could stop at 0.05 eV/Å, so either may be a shelf and no true minimum.", "top_above_the_reactants_eV": {"rev-vdW-DF2": 0.03, "r²SCAN+rVV10": 0.02, "optB88-vdW": 0.05, "RPBE": 0.02, "range": "0.03 eV, of values near zero (0.03 eV without RPBE)"}, "reaction_energy_eV": {"rev-vdW-DF2": -0.78, "r²SCAN+rVV10": -0.85, "optB88-vdW": -0.75, "RPBE": -0.68, "range": "0.17 eV, 22% of their mean size (0.10 eV without RPBE)", "signs": "agree"}, "rates": {"about": "By transition-state theory, at kT/h over the highest in free energy of the top and the two sides, with no tunnelling, diffusion or count of equivalent paths. Where two fragments meet, a constant is per site, and is to be multiplied by both coverages. The adsorbate's atoms vibrate harmonically on a rigid slab, with imaginary modes and those under 50 cm⁻¹ raised to that, which understates the entropy of what is loosely bound.", "°C": [200, 300, 400], "forward": {"rev-vdW-DF2_zero_point_change_to_the_top_eV": -0.07, "rev-vdW-DF2_prefactor_over_the_top_at_300_°C_per_s": "5.0e+12", "log10_rate_constant_per_s": {"rev-vdW-DF2": [13.0, 13.0, 13.0], "r²SCAN+rVV10": [13.0, 13.1, 13.1], "optB88-vdW": [12.9, 12.9, 12.9], "RPBE": [13.0, 13.1, 13.1], "range": [0.1, 0.2, 0.2], "range_without_RPBE": [0.1, 0.2, 0.2]}}, "backward": {"rev-vdW-DF2_zero_point_change_to_the_top_eV": 0.01, "rev-vdW-DF2_prefactor_over_the_top_at_300_°C_per_s": "9.1e+12", "log10_rate_constant_per_s": {"rev-vdW-DF2": [4.1, 5.8, 6.9], "r²SCAN+rVV10": [3.4, 5.2, 6.4], "optB88-vdW": [4.4, 5.9, 7.0], "RPBE": [5.2, 6.7, 7.6], "range": [1.8, 1.5, 1.2], "range_without_RPBE": [1.0, 0.7, 0.6]}}}, "in_rev-vdW-DF2": {"apart": {"CH3CH2CH2CH*": "C to 3 Rh; H to 1 Rh", "CH3CH2CH2C*": "C to 3 Rh", "H*": "H to 3 Rh"}, "along_the_path": {"before": {"eV_against_the_top_on_the_structures_mesh": -0.01, "parting_C1–H2_Å": 1.26, "bonded": "C to 3 Rh; H to 1 Rh"}, "top": {"eV_against_the_top_on_the_structures_mesh": 0.0, "parting_C1–H2_Å": 1.41, "bonded": "C to 3 Rh; H to 1 Rh"}, "after": {"eV_against_the_top_on_the_structures_mesh": -0.75, "parting_C1–H2_Å": 3.17, "bonded": "C to 3 Rh; H to 3 Rh"}}, "at_the_top": {"bonds_to_the_slab_Å": {"C1–Rh(s)": [2.02, 2.02, 2.1], "H2–Rh(s)": [1.64]}, "own_bonds_Å": {"C1–H2": 1.41, "C1–C3": 1.51, "C3–C6": 1.54, "C6–C9": 1.52}, "bader_charge_e": -0.17, "bader_charges_e": {"C1": -0.32, "C3": 0.05, "C6": 0.06, "C9": 0.02}, "work_function_eV": {"clean": 5.43, "with_it": 4.76}, "d_band_centre_of_the_bonded_atoms_when_clean_eV": -1.77, "largest_move_of_a_slab_atom_Å": 0.11, "wavenumbers_cm-1": "309i 37 77 113 169 201 260 353 363 393 496 629 756 830 863 983 1038 1054 1063 1189 1226 1284 1317 1357 1394 1420 1433 1438 1928 2880 2902 2917 2946 2955 2975 3007", "structure_Å": "C1 0.00 0.00 1.42; H2 -1.20 0.67 1.72; C3 0.39 -0.15 2.87; H4 0.61 0.87 3.26; H5 1.34 -0.71 2.92; C6 -0.67 -0.82 3.77; H7 -0.38 -0.63 4.82; H8 -1.64 -0.32 3.62; C9 -0.80 -2.32 3.54; H10 -1.13 -2.54 2.51; H11 0.15 -2.84 3.70; H12 -1.55 -2.76 4.22; Rh(s) 1.29 0.80 0.09; Rh(s) -0.05 -1.53 0.10; Rh(s) -1.43 0.82 0.11"}}, "run_times": ["a search for a fragment's poses with the learned potential PET-MAD (76 atoms): 246 s on 16 vCPUs (AMD EPYC).", "a search for a step's saddles with the learned potential PET-MAD (76 atoms): 623 s on 16 vCPUs (AMD EPYC).", "rev-vdW-DF2 search for a saddle and its ends in our DFT code, with the learned potential PET-MAD choosing the steps, 2 runs (76 atoms): 96 to 718 s each on 16 vCPUs (AMD EPYC).", "rev-vdW-DF2 relaxation of a slab in our DFT code (64 atoms): 27 s on 16 vCPUs (AMD EPYC).", "rev-vdW-DF2 single point on a slab in our DFT code, with a search for lower electronic states, 3 runs (64 to 76 atoms): 18 to 264 s each on 16 vCPUs (AMD EPYC).", "r²SCAN+rVV10 single point on a slab in our DFT code, with a search for lower electronic states, 2 runs (64 to 76 atoms): 101 to 163 s each on 16 vCPUs (AMD EPYC).", "optB88-vdW single point on a slab in our DFT code, with a search for lower electronic states, 2 runs (64 to 76 atoms): 40 to 52 s each on 16 vCPUs (AMD EPYC).", "RPBE single point on a slab in our DFT code, with a search for lower electronic states, 2 runs (64 to 76 atoms): 29 to 38 s each on 16 vCPUs (AMD EPYC).", "searches for saddles and their ends with a learned potential, and not DFT (76 atoms): 20 s on one shared H100.", "rev-vdW-DF2 force constants of an adsorbate by finite differences in our DFT code, 2 runs (76 atoms): 450 to 459 s each on 16 vCPUs (AMD EPYC)."]}